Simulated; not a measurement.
{"formula": "CoRh2", "space_group": "P-3m1", "property": "plasma frequency and Fermi velocity", "method": {"name": "r²SCAN", "program": "The DFT code and BoltzTraP2 26.3.1", "known_error": "In our tests on 28 metals, its plasma frequencies missed the measured ones by 13% in the median and were mostly too high, most of all in the magnets Fe and FeSn, at 1.7 and 2.6 times the measured."}, "notes": ["BoltzTraP2 interpolated the bands from 724 irreducible k-points. The sums over the Fermi surface are at 300 K, without spin–orbit coupling. The plasma frequency is Drude's, unscreened. All electrons are taken to have one mean free path λ, which isn't calculated. Correlations that make electrons heavier are left out.", "These are the figures of the magnetic order that is given, and can change much with that order.", "The remaining notes are on the crystal's structure and ground state.", "r²SCAN puts the magnetic metals Cr, Fe and Co too low in energy beside many of their compounds, so one that has been made can seem unstable, most of all where that element is among its competing phases.", "r²SCAN can give a metal moments that are too large, or that the real one lacks, and can choose the wrong order."], "structure": {"cell": {"a": 2.651, "c": 6.399}, "sites": [["Co", "1a", 0, 0, 0], ["Rh", "2d", "1/3", "2/3", 0.3214]], "relaxed_in": "r²SCAN", "starting_structure": "a calculated one from the Alexandria database"}, "values": {"plasma_frequency_eV": 6.61, "rms_fermi_velocity_1e5_m_per_s": 4.28, "resistivity_times_mean_free_path_1e-16_ohm_m2": 5.66, "lowest_plasma_frequency_eV": 3.86, "highest_plasma_frequency_eV": 7.62, "resistivity_times_mean_free_path_along_best_axis_1e-16_ohm_m2": 4.49, "resistivity_times_mean_free_path_along_worst_axis_1e-16_ohm_m2": 11.9}, "ground_state": {"method": "r²SCAN", "program": "dft", "energy_above_hull_meV_per_atom": 55, "magnetic_order": "antiferromagnetic"}, "notes_on_the_results": {"notes": ["The plasma frequency is 7.62 eV in the ab plane and 3.86 along c, with a root mean square of 6.61. On their own k-mesh, these sums have 1.19 states per eV and atom at the Fermi level.", "The resistivity times λ is 4.49 × 10⁻¹⁶ Ω m² in the ab plane and 11.9 along c, with a harmonic mean of 5.66."]}, "run_times": {"this_property": ["r²SCAN single point with band energies, 6 runs (6 atoms, 1,444 k-points, spin-polarised): from 10 s (bands at 294 k-points) to 25 s (bands at 320 k-points) on 16 vCPUs (Intel Xeon), summing to 1.7 min.", "BoltzTraP2, band interpolation and Boltzmann transport, 3 runs (6 atoms, 26 bands): from 14 s (101 irreducible k-points) to 18 s (724 irreducible k-points) on 4 vCPUs (AMD EPYC), summing to 48 s.", "Together these used 30 vCPU-minutes."]}}